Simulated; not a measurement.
{"subject": "Diffusion of one Cu adatom at a close-packed step, with Ge in every second site of its edge, of Cu(100)", "series": ["Cu adatoms at a close-packed step of Cu(100), with a solute in its edge, in which the solute changes"], "substrate": "The cell has Cu₇₈Ge₂ and one adatom, in 10.07 × 11.54 Å at 84°, and is 22.9 Å high. It was cut from the fcc crystal (a = 3.561 Å in r²SCAN+rVV10), with close-packed rows along x, and its lowest 40 atoms are held. The slab is the vicinal (9 1 1) face, whose straight steps have no kinks and lie only four or five rows apart. The added element's arrangement is a chosen model, and wasn't compared with others, such as mixed, clustered or misfitted ones. The clean slab was relaxed in each semilocal method, also from one random shake, which found nothing lower by over 0.02 eV. No other reconstruction was tried, whatever the real face does.", "method": {"r²SCAN+rVV10": "Plane-wave PAW in the DFT code, with a cutoff of 450 eV (the middle of a smooth one), 3 × 3 k-points centred on Γ, Gaussian smearing of 0.15 eV extrapolated to zero, and a dipole correction. Sites and saddles were run without spin, unless a test of each found a lower magnetic state. Each site and saddle is converged to 0.03 eV/Å on DFT's own forces, and each saddle's DFT curvature along its path is negative or nearly zero, unless a doubt says otherwise. Forces had an SCF tolerance of 1e-6 eV an atom, which is looser than the default. Each energy had the default, and the program's search for lower electronic states.", "PBEsol": "Converged in the same way at its own lattice constant (+0.1%), with a cutoff of 420 eV. Its points began at r²SCAN+rVV10's, and it had no search of its own for other sites or paths.", "RPBE": "Converged in the same way at its own lattice constant (+3.2%), with a cutoff of 420 eV. Its points began at r²SCAN+rVV10's, and it had no search of its own for other sites or paths.", "search": "The learned potential PET-MAD-S v1.6.0, corrected to this case's 46 r²SCAN+rVV10 points, proposed the structures. From 35 unlike places it found 8 sites and traced 16 paths between sites, and 4 exchanges with one surface atom, of which DFT followed the lowest if it came within about 0.6 eV of the hops. Every energy here is DFT's, but which sites a saddle joins, and the stability of each point in other directions, rest on that corrected potential.", "left_out": "The energies have no zero-point or thermal part, and no spin–orbit coupling. The cell is neutral, and the surface has no defects but those named."}, "known_errors": ["Against 5 measured barriers along steps, r²SCAN+rVV10's median error is 35% (0.27 eV), and against 10 measured Ehrlich–Schwoebel barriers it is 0.15 eV (120% of their mean size), with 0.68 eV the worst. PBEsol's are 39% and 136%, and RPBE's 30% and 98%. Always guessing the median measured value would err by 18% and 0.05 eV (44%), so both miss our marks. It was noticed afterwards that one measured descent probably counts from a trap at the step's brink. Counted so, r²SCAN+rVV10's median error falls to 0.10 eV (85%), which still misses. Real steps have kinks, at which descent can be easier. On flat faces, mostly of metals, r²SCAN+rVV10's barriers have a median error of 26% against 87 measurements, which misses our mark of 20%.", "Against 26 measured adsorption energies of metal atoms, nearly all on metals, r²SCAN+rVV10's median error is 26% (0.53 eV; always guessing the measured median gives 15%), and it binds too strongly in 21. That misses our mark of 10%.", "A harder search from other starts, begun on another potential, was made for 7 random cases of this sort (1 slower one had not ended, and may do worse). It changed none of 27 barriers by over 0.03 eV, and 1 more had a value in only one of the searches. Rearranged structures are only met by chance, and it met one over 0.1 eV below the usual search's lowest in none of those cases.", "In 4 random cases at steps, one more layer with a finer k-mesh and more vacuum changed barriers by a mean of 0.02 eV (4% of their mean size) and at most 0.05 eV, and adsorption energies by a mean of 0.01 eV (1% or less of their mean size) and at most 0.01 eV. It changed one case's Ehrlich–Schwoebel barriers by more, from +0.09 to -0.06 eV by a hop, and from -0.07 to -0.16 by exchange. Wider terraces weren't tried. "], "meanings": "An adsorption energy is from the clean slab and the free atom, and is negative where the atom binds. The terrace's hop runs along the step, between the first and second rows behind the edge's own. A barrier for descending counts from the lowest site at the brink, or from the terrace's if the brink has none. An Ehrlich–Schwoebel barrier is the descent's saddle less that of the terrace's hop. In an exchange the adatom takes the place of an atom of the edge, and pushes it out to the step's foot. Exchange on the terrace and along the foot isn't covered, though on some (100) faces it is the terrace's easier move.", "energies_eV": {"barrier for hopping on the terrace": {"r²SCAN+rVV10": 0.628, "PBEsol": 0.638, "RPBE": 0.515}, "barrier for hopping along the step's foot": {"r²SCAN+rVV10": 0.394, "PBEsol": 0.384, "RPBE": 0.328}, "barrier for descending by a hop": {"r²SCAN+rVV10": 0.791, "PBEsol": 0.782, "RPBE": 0.57}, "Ehrlich–Schwoebel barrier, by a hop": {"r²SCAN+rVV10": 0.275, "PBEsol": 0.226, "RPBE": 0.123}, "barrier for descending by exchange": {"r²SCAN+rVV10": 0.306, "PBEsol": 0.328, "RPBE": 0.287}, "Ehrlich–Schwoebel barrier, by exchange": {"r²SCAN+rVV10": -0.21, "PBEsol": -0.228, "RPBE": -0.161}, "energy at the step's foot, from the terrace": {"r²SCAN+rVV10": -0.334, "PBEsol": -0.316, "RPBE": -0.221}, "adsorption energy at the step's foot": {"r²SCAN+rVV10": -3.755, "PBEsol": -3.691, "RPBE": -2.733}}, "agreement_between_methods": ["The barrier for hopping along the step's foot spans 0.066 eV among these 3 methods, or 18% of their mean size.", "The adsorption energy at the step's foot spans 1.022 eV among these 3 methods, or 30% of their mean size.", "Of descent by a hop and descent by exchange, descent by exchange is lower in r²SCAN+rVV10, PBEsol and RPBE.", "They agree on the sign of each energy that more than one of them gives."], "rates_per_second": {"about": "At 25, 100, 250 and 400 °C, for crossing one copy of that saddle from the site that its barrier counts from, by transition-state theory with no tunnelling or recrossing. Every method takes r²SCAN+rVV10's prefactors, which treat the adatom alone, on a held slab, as a quantum harmonic oscillator. The prefactors haven't been checked against measurements, and an error of 0.1 eV in a barrier changes a rate 49-fold at 25 °C and 5.6-fold at 400 °C.", "hopping on the terrace": {"prefactor": "3.7e12, 3.7e12, 3.7e12, 3.7e12 (from vibrations of 3.8, 3.8 and 5.1 THz at the site, and 3.5 and 5.7 THz across the saddle)", "r²SCAN+rVV10": "9.0e1, 1.2e4, 3.3e6, 7.3e7", "PBEsol": "6.1e1, 8.9e3, 2.6e6, 6.2e7", "RPBE": "7.3e3, 4.1e5, 4.0e7, 5.1e8", "fastest_over_slowest": "1.2e2, 46, 15, 8.3"}, "hopping along the step's foot": {"prefactor": "3.8e12, 3.8e12, 3.8e12, 3.8e12 (from vibrations of 3.5, 4.3 and 5.1 THz at the site, and 3.6 and 5.7 THz across the saddle)", "r²SCAN+rVV10": "8.3e5, 1.8e7, 6.0e8, 4.2e9", "PBEsol": "1.2e6, 2.5e7, 7.5e8, 5.0e9", "RPBE": "1.1e7, 1.4e8, 2.6e9, 1.3e10", "fastest_over_slowest": "13, 7.8, 4.3, 3.1"}, "descending by a hop": {"prefactor": "4.1e12, 4.1e12, 4.1e12, 4.1e12 (from vibrations of 3.9, 4.1 and 5.1 THz at the site, and 3.5 and 5.7 THz across the saddle)", "r²SCAN+rVV10": "1.8e-1, 8.6e1, 9.8e4, 4.9e6", "PBEsol": "2.5e-1, 1.1e2, 1.2e5, 5.7e6", "RPBE": "9.6e2, 8.3e4, 1.3e7, 2.2e8", "fastest_over_slowest": "5.4e3, 9.7e2, 1.3e2, 45"}, "descending by exchange": {"prefactor": "3.7e12, 3.7e12, 3.7e12, 3.7e12 (assumed to be that for hopping on the terrace, so these rates may be tenfold off or more)", "r²SCAN+rVV10": "2.5e7, 2.7e8, 4.2e9, 1.9e10", "PBEsol": "1.1e7, 1.4e8, 2.6e9, 1.3e10", "RPBE": "5.2e7, 4.9e8, 6.3e9, 2.6e10", "fastest_over_slowest": "4.9, 3.6, 2.5, 2"}}, "sites_and_saddles_in_r²SCAN+rVV10": {"terrace site": {"nearest_neighbours_A": "2 Cu at 2.38, 2 Cu at 2.39", "distance_beyond_the_edge's_row_A": -3.73, "height_over_the_edge's_row_A": 1.59, "most_displaced_atom_of_the_slab": "Cu, by 0.04 Å", "adatom's_Bader_charge_e": -0.02, "adatom's_Hirshfeld_moment_muB": 0.0, "change_in_the_work_function_eV": -0.14, "atoms_around_the_adatom_A": "Cu 0.00 0.00 0.00; Cu 1.28 -1.00 -1.74; Cu -1.29 1.46 -1.37; Cu 1.26 1.53 -1.33; Cu -1.28 -1.02 -1.74; Cu 0.00 0.53 -3.30; Cu 0.00 -1.96 -3.68; Cu 2.51 0.53 -3.29; Cu -2.52 0.53 -3.29"}, "saddle on the terrace": {"energy_over_the_terrace_site_eV": 0.628, "nearest_neighbours_A": "1 Cu at 2.28, 1 Cu at 2.29", "distance_beyond_the_edge's_row_A": -3.73, "height_over_the_edge's_row_A": 1.84, "most_displaced_atom_of_the_slab": "Cu, by 0.07 Å", "adatom's_Bader_charge_e": 0.01, "adatom's_Hirshfeld_moment_muB": 0.0, "change_in_the_work_function_eV": -0.2, "adatom's_rough_share_of_the_motion_along_the_path": 0.94, "atoms_around_the_adatom_A": "Cu 0.00 0.00 0.00; Cu 0.00 1.54 -1.69; Cu 0.00 -0.99 -2.06; Cu -2.48 -0.93 -1.96; Cu 2.49 -0.94 -1.96; Cu -2.48 1.54 -1.57; Cu 2.49 1.54 -1.57; Cu -1.27 0.57 -3.56; Cu 1.28 0.57 -3.56; Cu 0.00 3.98 -1.24; Cu 0.00 -3.44 -2.40"}, "site at the brink": {"energy_over_the_terrace_site_eV": 0.113, "nearest_neighbours_A": "1 Ge at 2.35, 1 Cu at 2.37, 2 Cu at 2.40", "distance_beyond_the_edge's_row_A": -1.2, "height_over_the_edge's_row_A": 1.55, "most_displaced_atom_of_the_slab": "Ge, by 0.14 Å", "adatom's_Bader_charge_e": -0.01, "adatom's_Hirshfeld_moment_muB": 0.0, "change_in_the_work_function_eV": -0.14, "atoms_around_the_adatom_A": "Cu 0.00 0.00 0.00; Ge 1.24 1.60 -1.19; Cu 1.24 -1.05 -1.73; Cu -1.39 1.45 -1.32; Cu -1.31 -1.06 -1.71; Cu -0.06 0.53 -3.26; Cu 2.45 0.52 -3.25; Cu -0.06 3.01 -2.78; Cu -0.06 -1.97 -3.64; Cu -2.56 0.52 -3.28"}, "saddle of the descent by a hop": {"energy_over_the_terrace_site_eV": 0.904, "nearest_neighbours_A": "1 Ge at 2.27, 1 Cu at 2.34", "distance_beyond_the_edge's_row_A": 0.75, "height_over_the_edge's_row_A": 1.8, "most_displaced_atom_of_the_slab": "Cu, by 0.09 Å", "adatom's_Bader_charge_e": 0.03, "adatom's_Hirshfeld_moment_muB": 0.0, "change_in_the_work_function_eV": -0.36, "adatom's_rough_share_of_the_motion_along_the_path": 0.98, "atoms_around_the_adatom_A": "Cu 0.00 0.00 0.00; Ge -1.32 -0.42 -1.80; Cu 1.33 -0.47 -1.86; Cu -0.01 1.14 -3.33; Cu -1.28 -2.89 -2.27; Cu 1.25 -2.94 -2.28; Cu -0.01 -1.36 -3.79"}, "saddle of the descent by exchange": {"energy_over_the_terrace_site_eV": 0.418, "nearest_neighbours_A": "1 Cu at 2.27, 1 Ge at 2.28, 1 Cu at 2.36, 1 Cu at 2.59, 1 Cu at 2.61", "distance_beyond_the_edge's_row_A": -0.78, "height_over_the_edge's_row_A": 0.86, "most_displaced_atom_of_the_slab": "Ge, by 1.22 Å, with its neighbours 1 Cu at 2.28, 1 Cu at 2.34, 1 Cu at 2.44, 1 Cu at 2.54 Å", "adatom's_Bader_charge_e": -0.05, "adatom's_Hirshfeld_moment_muB": 0.0, "change_in_the_work_function_eV": 0.02, "adatom's_rough_share_of_the_motion_along_the_path": 0.57, "atoms_around_the_adatom_A": "Cu 0.00 0.00 0.00; Cu 0.75 -1.81 -1.15; Ge 0.84 2.11 -0.27; Cu -2.02 0.99 -0.71; Cu -1.79 -1.53 -1.07; Cu -0.58 -0.01 -2.54; Cu 1.86 -0.03 -2.58; Cu 3.07 0.98 -0.70; Cu -0.63 2.50 -2.18; Cu 3.19 -1.53 -1.12; Cu 1.93 2.48 -2.31; Cu -0.60 -2.52 -3.04; Cu -3.12 -0.01 -2.66"}, "site at the step's foot": {"energy_over_the_terrace_site_eV": -0.334, "nearest_neighbours_A": "2 Cu at 2.39, 2 Cu at 2.45, 1 Ge at 2.46", "distance_beyond_the_edge's_row_A": 2.5, "height_over_the_edge's_row_A": -0.11, "most_displaced_atom_of_the_slab": "Ge, by 0.11 Å", "adatom's_Bader_charge_e": 0.03, "adatom's_Hirshfeld_moment_muB": 0.0, "change_in_the_work_function_eV": -0.07, "atoms_around_the_adatom_A": "Cu 0.00 0.00 0.00; Cu 1.30 -0.91 -1.79; Cu -1.30 -0.91 -1.78; Cu -1.26 1.58 -1.38; Cu 1.25 1.59 -1.38; Ge 0.00 -2.46 -0.10; Cu 0.00 0.61 -3.35; Cu 2.52 -2.48 -0.26; Cu -2.53 -2.48 -0.26; Cu 0.00 -1.87 -3.74"}, "saddle along the step's foot": {"energy_over_the_terrace_site_eV": 0.06, "nearest_neighbours_A": "1 Cu at 2.27, 1 Cu at 2.46, 1 Cu at 2.50, 1 Ge at 2.52", "distance_beyond_the_edge's_row_A": 2.25, "height_over_the_edge's_row_A": 0.18, "most_displaced_atom_of_the_slab": "Cu, by 0.21 Å", "adatom's_Bader_charge_e": 0.07, "adatom's_Hirshfeld_moment_muB": 0.0, "change_in_the_work_function_eV": -0.09, "adatom's_rough_share_of_the_motion_along_the_path": 0.9, "atoms_around_the_adatom_A": "Cu 0.00 0.00 0.00; Cu -0.10 -0.64 -2.18; Cu -0.10 1.84 -1.63; Cu 1.16 -2.16 -0.49; Ge -1.34 -2.10 -0.35; Cu 2.41 -0.56 -1.94; Cu -2.60 -0.59 -1.97; Cu 2.40 1.89 -1.64; Cu -2.60 1.88 -1.65; Cu 1.18 0.91 -3.61; Cu -0.09 -3.11 -2.44; Cu -1.37 0.91 -3.61"}}, "clean_surface": {"work_function_eV": {"r²SCAN+rVV10": 4.66, "PBEsol": 4.65, "RPBE": 4.35}}, "free_atom": {"moment_muB": {"r²SCAN+rVV10": 1.0, "PBEsol": 1.0, "RPBE": 1.0}}, "run_times": ["r²SCAN+rVV10 relaxation of a bulk metal in the DFT code (1 atoms): 8 s on 8 vCPUs (AMD EPYC).", "r²SCAN+rVV10 relaxation of a clean slab (80 atoms): 458 s on 16 vCPUs (AMD EPYC).", "search for sites and paths on the learned potential PET-MAD-S v1.6.0 (81 atoms): 810 s on 8 vCPUs (AMD EPYC).", "r²SCAN+rVV10 single points that steer the search in the DFT code, 7 runs (81 atoms): 73 to 249 s each on 16 vCPUs (AMD EPYC, Intel Xeon).", "search for sites and paths on the learned potential PET-MAD-S v1.6.0, corrected to the DFT points so far (81 atoms): 714 s on 8 vCPUs (AMD EPYC).", "r²SCAN+rVV10 points that settle a minimum, and its search for lower states, in the DFT code, 4 runs (81 atoms): 568 to 773 s each on 16 vCPUs (AMD EPYC, Intel Xeon).", "r²SCAN+rVV10 points that settle a saddle, and its search for lower states, in the DFT code, 7 runs (81 atoms): 526 to 1,968 s each on 16 vCPUs (AMD EPYC, Intel Xeon).", "search for sites and paths on the learned potential PET-MAD-S v1.6.0, corrected to the DFT points so far, 2 runs (81 atoms): 379 to 574 s each on 16 vCPUs (AMD EPYC).", "r²SCAN+rVV10 single point of a clean slab, with the search for lower states, in the DFT code (80 atoms): 686 s on 16 vCPUs (AMD EPYC).", "r²SCAN+rVV10 states of a free atom in the DFT code (1 atoms): 31 s on 8 vCPUs (AMD EPYC).", "r²SCAN+rVV10 single points for the adatom's vibrations in the DFT code, 6 runs (81 atoms): 201 to 403 s each on 16 vCPUs (AMD EPYC, Intel Xeon).", "PBEsol relaxation of a bulk metal in the DFT code (1 atoms): 7 s on 8 vCPUs (AMD EPYC).", "PBEsol relaxation of a clean slab, 2 runs (80 atoms): 39 to 326 s each on 16 vCPUs (AMD EPYC).", "PBEsol single point of a clean slab, with the search for lower states, in the DFT code (80 atoms): 339 s on 16 vCPUs (Intel Xeon).", "PBEsol states of a free atom in the DFT code (1 atoms): 11 s on 8 vCPUs (AMD EPYC).", "PBEsol points that settle a minimum, and its search for lower states, in the DFT code, 3 runs (81 atoms): 216 to 252 s each on 16 vCPUs (AMD EPYC).", "PBEsol points that settle a saddle, and its search for lower states, in the DFT code, 6 runs (81 atoms): 254 to 428 s each on 16 vCPUs (AMD EPYC, Intel Xeon).", "RPBE relaxation of a bulk metal in the DFT code (1 atoms): 6 s on 8 vCPUs (AMD EPYC).", "RPBE relaxation of a clean slab, 2 runs (80 atoms): 104 to 285 s each on 16 vCPUs (AMD EPYC, Intel Xeon).", "RPBE single point of a clean slab, with the search for lower states, in the DFT code (80 atoms): 436 s on 16 vCPUs (AMD EPYC).", "RPBE states of a free atom in the DFT code (1 atoms): 11 s on 8 vCPUs (AMD EPYC).", "RPBE points that settle a minimum, and its search for lower states, in the DFT code, 3 runs (81 atoms): 252 to 391 s each on 16 vCPUs (AMD EPYC, Intel Xeon).", "RPBE points that settle a saddle, and its search for lower states, in the DFT code, 6 runs (81 atoms): 269 to 550 s each on 16 vCPUs (AMD EPYC, Intel Xeon)."]}